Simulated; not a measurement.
{"formula": "Pb5Zr3Ti2O15", "space_group": "R3m", "property": "electronic permittivity and Born charges", "method": {"name": "HSE06 perturbation theory, with the ions held, on the structure from r²SCAN", "program": "dft", "known_error": "In our tests of HSE06 on 19 crystals without moments, the electronic permittivity was typically 2% from the measured one, and at worst 35% too low."}, "notes": ["The indices and the reflectance, at normal incidence, hold well below the gap and above the vibrations, and the polarisability is by Clausius and Mossotti's relation. A single permittivity is a mean over directions, and the single index and the reflectance follow from the mean electronic permittivity. The principal indices are listed lowest first, and the birefringence is their spread.", "Tensors have x along a and y in the plane of a and b, and a Born tensor is that of the atom at its site's listed position, with a row for each direction of the field. An element's sites are numbered in the structure's order.", "The values leave out spin–orbit coupling.", "The remaining notes are on the crystal's structure and ground state.", "In a wide-gap oxide of Ti, V, Nb, Ta, Mo or W, the gap in r²SCAN is typically 0 to 15% below the measured edge of absorption, by our tests.", "With spin–orbit coupling a gap in r²SCAN is usually too narrow, so it needn't be nearer the real one than the gap without."], "caution": "Some of these results are doubtful; see the notes after them.", "structure": {"cell": {"a": 5.77, "c": 35.955}, "sites": [["Pb", "3a", 0, 0, 0], ["Pb", "3a", 0, 0, 0.1932], ["Pb", "3a", 0, 0, 0.3977], ["Pb", "3a", 0, 0, 0.5971], ["Pb", "3a", 0, 0, 0.7919], ["Zr", "3a", 0, 0, 0.2868], ["Zr", "3a", 0, 0, 0.6895], ["Zr", "3a", 0, 0, 0.8849], ["Ti", "3a", 0, 0, 0.0899], ["Ti", "3a", 0, 0, 0.487], ["O", "9b", 0.1657, 0.8343, 0.511], ["O", "9b", 0.1689, 0.8311, 0.1141], ["O", "9b", 0.1742, 0.8258, 0.9124], ["O", "9b", 0.1749, 0.8251, 0.315], ["O", "9b", 0.177, 0.823, 0.7174]], "relaxed_in": "r²SCAN", "starting_structure": "a calculated one from the Materials Project"}, "values": {"electronic_permittivity": 5.52, "refractive_index": 2.35, "principal_refractive_indices": [2.294, 2.378, 2.378], "birefringence": 0.084, "reflectance_below_the_gap": 0.162, "electronic_polarisability_Å3_per_formula_unit": 49.6, "electronic_permittivity_tensor": [[5.66, 0, 0], [0, 5.66, 0], [0, 0, 5.26]], "born_charges_e": [{"site": "Pb1", "mean": 3.33, "tensor": [[3.32, 0, 0], [0, 3.32, 0], [0, 0, 3.33]]}, {"site": "Pb2", "mean": 3.5, "tensor": [[3.38, 0, 0], [0, 3.38, 0], [0, 0, 3.75]]}, {"site": "Pb3", "mean": 3.43, "tensor": [[3.65, 0, 0], [0, 3.65, 0], [0, 0, 2.98]]}, {"site": "Pb4", "mean": 3.41, "tensor": [[3.33, 0, 0], [0, 3.33, 0], [0, 0, 3.55]]}, {"site": "Pb5", "mean": 3.62, "tensor": [[3.77, 0, 0], [0, 3.77, 0], [0, 0, 3.33]]}, {"site": "Zr1", "mean": 5.77, "tensor": [[5.77, 0, 0], [0, 5.77, 0], [0, 0, 5.76]]}, {"site": "Zr2", "mean": 5.73, "tensor": [[5.82, 0, 0], [0, 5.82, 0], [0, 0, 5.54]]}, {"site": "Zr3", "mean": 5.96, "tensor": [[6.2, 0, 0], [0, 6.2, 0], [0, 0, 5.47]]}, {"site": "Ti1", "mean": 5.73, "tensor": [[6.21, 0, 0], [0, 6.21, 0], [0, 0, 4.76]]}, {"site": "Ti2", "mean": 5.83, "tensor": [[6.41, 0, 0], [0, 6.41, 0], [0, 0, 4.66]]}, {"site": "O1", "mean": -3.14, "tensor": [[-3.97, 1.1, -0.93], [1.1, -2.69, 0.54], [-0.8, 0.46, -2.77]]}, {"site": "O2", "mean": -3.13, "tensor": [[-4.04, 1.13, -0.8], [1.13, -2.73, 0.46], [-0.72, 0.41, -2.63]]}, {"site": "O3", "mean": -3.08, "tensor": [[-3.57, 0.83, -0.77], [0.83, -2.61, 0.44], [-0.77, 0.44, -3.05]]}, {"site": "O4", "mean": -3.04, "tensor": [[-3.51, 0.82, -0.7], [0.82, -2.55, 0.41], [-0.75, 0.44, -3.06]]}, {"site": "O5", "mean": -3.04, "tensor": [[-3.63, 0.88, -0.63], [0.88, -2.62, 0.36], [-0.65, 0.37, -2.87]]}]}, "measured": ["Measured on PbZr0.6Ti0.4O3 (alloy, R3m): refractive index 2.45 (film, at 800 nm, ellipsometry)."], "ground_state": {"method": "r²SCAN", "program": "dft", "energy_above_hull_meV_per_atom": 38, "magnetic_order": "none"}, "notes_on_the_results": {"notes": ["Those differ slightly, which adds to the error of any difference between the runs, and can by itself fail a check.", "The field's k-mesh was a little too coarse. So HSE06's response is corrected by two thirds of the change that r²SCAN shows from that mesh to a converged one, since HSE06's electronic permittivity changed by about that share in our tests. Uncorrected, the mean electronic permittivity is 5.48.", "The structure's stability wasn't tested in HSE06. In r²SCAN a vibration at Γ is imaginary, at 33i cm⁻¹.", "The remaining notes are on the crystal's structure and ground state.", "Another structure of this formula, one from the Materials Project in space group Cm, lies 7 meV per atom below the crystal."]}, "run_times": {"this_property": ["HSE06 single point (25 atoms, 16 k-points): 37 s on 16 vCPUs (Intel Xeon).", "HSE06 DFPT permittivity and Born charges with their ground state (25 atoms, 16 k-points): 21 min on 16 vCPUs (Intel Xeon).", "r²SCAN DFPT permittivity and Born charges with their ground state (25 atoms, 16 k-points): 95 s on 16 vCPUs (AMD EPYC).", "r²SCAN DFPT permittivity and Born charges with their ground state (25 atoms, 32 k-points, further k-points of its own for the field's response): 34 s on 16 vCPUs (AMD EPYC).", "Together these used 6.5 vCPU-hours."]}}